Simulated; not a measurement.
{"formula": "Ag2HgSiTeS3", "space_group": "Cm", "property": "electric field gradients and quadrupole couplings", "method": {"name": "r²SCAN+rVV10", "program": "dft", "known_error": "These runs use's own PAW data, which differ from the ground state's."}, "notes": ["The gradients are for atoms at rest. Vzz is the tensor's principal value of largest size. A coupling is the size of eQVzz/h, for the isotope's tabulated quadrupole moment Q (Stone, IAEA, INDC(NDS)-0833, 2021). A site's number counts its element's sites in the structure's order.", "Spin–orbit coupling is left out, which can move the gradients at and beside Hg and Te. In our tests it moved some heavy elements' by next to nothing, and Bi's in Bi₂Se₃ by over half.", "We haven't compared a gradient at Hg with measurement, so the known error doesn't cover it.", "The remaining notes are on the crystal's structure and ground state.", "r²SCAN+rVV10 puts Cu's and Ag's filled d levels too high, so such a compound's gap is typically 0.6 to 1.1 eV too narrow, and can close."], "caution": "Some of these results are doubtful; see the notes after them.", "values": {"sites": {"Ag": {"Vzz_1e21_V_per_m2": 6.23, "asymmetry": 0.84}, "Hg": {"Vzz_1e21_V_per_m2": 20.7, "asymmetry": 0.85, "Vzz_axis": "at 44° to its shortest bond (to S)", "isotope": "201Hg", "quadrupole_coupling_size_MHz": 194, "highest_NQR_line_MHz": 108}, "Si": {"Vzz_1e21_V_per_m2": 1.32, "asymmetry": 0.06}, "Te": {"Vzz_1e21_V_per_m2": -45.7, "asymmetry": 0.5}, "S1": {"Vzz_1e21_V_per_m2": -11.5, "asymmetry": 0.76, "isotope": "33S", "quadrupole_coupling_size_MHz": 19.3, "highest_NQR_line_MHz": 10.5}, "S2": {"Vzz_1e21_V_per_m2": 9.09, "asymmetry": 0.53, "isotope": "33S", "quadrupole_coupling_size_MHz": 15.2, "highest_NQR_line_MHz": 7.97}}}, "structure": {"cell": {"a": 8.231, "b": 7.89, "c": 7.065, "beta": 124.13}, "sites": [["Ag", "4b", 0, 0.2003, 0], ["Hg", "2a", 0.4474, 0, 0.4881], ["Si", "2a", 0.9356, 0, 0.4558], ["Te", "2a", 0.3026, 0, 0.7521], ["S", "2a", 0.8252, 0, 0.6646], ["S", "4b", 0.3562, 0.2822, 0.2413]], "relaxed_in": "r²SCAN+rVV10", "starting_structure": "a calculated one from the Open Quantum Materials Database"}, "ground_state": {"method": "r²SCAN+rVV10", "program": "dft", "energy_above_hull_meV_per_atom": 68, "magnetic_order": "none"}, "notes_on_the_results": {"notes": ["Where the asymmetry is near 1, Vzz's sign and axis say little."]}, "run_times": {"this_property": ["r²SCAN+rVV10 single point with electric field gradients (8 atoms, 200 k-points): 47 s on 4 vCPUs (Intel Xeon)."]}}